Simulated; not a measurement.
{"formula": "Y4MgCo", "space_group": "F-43m", "property": "electric field gradients and quadrupole couplings", "method": {"name": "r²SCAN", "program": "dft", "known_error": "In our tests on 74 crystals, none a known magnet or with a U, 83 quadrupole couplings lay typically 10% from the measured ones, but small ones can be far off, and in four salts with nearly degenerate d orbitals Fe's Mössbauer splittings were mostly 1.6 to 3 times too large."}, "notes": ["The gradients are for atoms at rest. Vzz is the tensor's principal value of largest size. A coupling is the size of eQVzz/h, for the isotope's tabulated quadrupole moment Q (Stone, IAEA, INDC(NDS)-0833, 2021). A site's number counts its element's sites in the structure's order.", "The remaining notes are on the crystal's structure and ground state.", "r²SCAN puts the magnetic metals Cr, Fe and Co too low in energy beside many of their compounds, so one that has been made can seem unstable, most of all where that element is among its competing phases.", "r²SCAN can give a metal moments that are too large, or that the real one lacks, and can choose the wrong order."], "caution": "Some of these results are doubtful; see the notes after them.", "values": {"sites": {"Y1": {"Vzz_1e21_V_per_m2": -1.31, "asymmetry": 0.21}, "Y2": {"Vzz_1e21_V_per_m2": -1.16, "asymmetry": 0.68}, "Y3": {"Vzz_1e21_V_per_m2": -4.06, "asymmetry": 0.08}, "Mg": {"Vzz_1e21_V_per_m2": -0.32, "asymmetry": 0.04, "isotope": "25Mg", "quadrupole_coupling_size_MHz": 1.52, "highest_NQR_line_MHz": 0.455}, "Co": {"Vzz_1e21_V_per_m2": 5.37, "asymmetry": 0.13, "Vzz_axis": "along ⟨111⟩", "isotope": "59Co", "quadrupole_coupling_size_MHz": 54.5, "highest_NQR_line_MHz": 11.7}}}, "structure": {"cell": {"a": 13.655}, "sites": [["Y", "16e", 0.0943, 0.0943, 0.0943], ["Y", "24f", 0.3118, 0, 0], ["Y", "24g", 0.5631, 0.25, 0.25], ["Mg", "16e", 0.3285, 0.3285, 0.3285], ["Co", "16e", 0.8901, 0.8901, 0.8901]], "relaxed_in": "r²SCAN", "starting_structure": "a calculated one from the Materials Project"}, "ground_state": {"method": "r²SCAN", "program": "dft", "energy_above_hull_meV_per_atom": 19, "magnetic_order": "antiferromagnetic"}, "notes_on_the_results": {"notes": ["Among the atoms of Co, Vzz lies along 4 different directions.", "By Löwdin's projections, Co's d orbitals hold 7.99 electrons, and dxy + dx²−y² − (dxz + dyz)/2 − dz² is −0.01, with z along the axis of Vzz. These counts move charge from anions to cations, so they compare only between sites with like neighbours, and to about 0.03 electron. A positive imbalance makes Vzz more positive, but uneven p orbitals, which aren't counted, often outweigh it.", "At Y1, Y2, Y3 and Mg, a coarser mesh of k-points may change the gradient by up to a quarter, or by 0.04 × 10²¹ V/m² where it is small.", "The gradients are those of the magnetic state, whose order, uneven filling of the orbitals or slight distortion can give a site a gradient or an asymmetry that the structure's symmetry forbids. Where it makes a site's atoms differ, the largest is given. Vzz runs from −1.16 to −1.10 at Y2. An NQR line leaves out the hyperfine field of that order, which would split it."]}, "run_times": {"this_property": ["r²SCAN single point with electric field gradients, 2 runs (48 atoms, spin-polarised): 6.6 min (75 k-points) and 12 min (96 k-points) on 16 vCPUs (AMD EPYC).", "r²SCAN single point (48 atoms, 108 k-points, spin-polarised): 12 min on 16 vCPUs (AMD EPYC).", "Together these used 8.4 vCPU-hours."]}}